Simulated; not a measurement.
{"formula": "C11H19NO6", "space_group": "P-1", "property": "effective masses", "method": {"name": "r²SCAN+rVV10 without spin–orbit coupling or phonons, as the bare bands' conductivity masses, averaged over each edge's carriers at 300 K", "program": "The DFT code and BoltzTraP2 26.3.1"}, "notes": ["A carrier's mass is the harmonic mean over directions.", "The distance to the next band is the least at one k-point, among the states within 0.1 eV of the edge.", "A density-of-states mass gives the effective density of states at 300 K, and can lie under the conductivity mass where a band isn't parabolic.", "Values are capped at 50 mₑ. A heavier mass is only rough, and the interpolation's noise can make it far too light.", "Coordinates of k are in the reciprocal axes of the conventional cell.", "The remaining notes are on the crystal's structure and ground state.", "In a crystal of molecules, the gap in r²SCAN+rVV10 was typically 35 to 45% narrower than by G₀W₀ in our tests."], "structure": {"cell": {"a": 7.445, "b": 8.403, "c": 9.484, "alpha": 91.47, "beta": 94.13, "gamma": 96.94}, "sites": [["C", "2i", 0.1241, 0.1499, 0.3057], ["C", "2i", 0.1764, 0.3253, 0.8063], ["C", "2i", 0.2004, 0.0111, 0.3772], ["C", "2i", 0.213, 0.1531, 0.8221], ["C", "2i", 0.2224, 0.6006, 0.9253], ["C", "2i", 0.2275, 0.5732, 0.6638], ["C", "2i", 0.2515, 0.4254, 0.9398], ["C", "2i", 0.253, 0.3949, 0.6731], ["C", "2i", 0.2808, 0.7013, 0.0608], ["C", "2i", 0.2998, 0.6398, 0.5306], ["C", "2i", 0.3101, 0.67, 0.7958], ["H", "2i", -0.0064, 0.1647, 0.3464], ["H", "2i", 0.028, 0.3237, 0.7979], ["H", "2i", 0.0755, 0.6076, 0.9084], ["H", "2i", 0.0808, 0.5794, 0.6525], ["H", "2i", 0.1019, 0.1282, 0.1914], ["H", "2i", 0.1082, 0.8998, 0.3592], ["H", "2i", 0.1901, 0.3757, 0.0323], ["H", "2i", 0.1873, 0.3284, 0.5792], ["H", "2i", 0.2046, -0.013, 0.9612], ["H", "2i", 0.215, 0.2614, 0.3271], ["H", "2i", 0.2261, 0.0341, 0.4911], ["H", "2i", 0.2663, 0.6102, 0.3245], ["H", "2i", 0.2906, 0.7961, 0.7867], ["H", "2i", 0.3544, 0.9435, 0.213], ["H", "2i", 0.397, 0.4174, 0.9557], ["H", "2i", 0.3975, 0.3816, 0.6761], ["H", "2i", 0.4298, 0.8927, 0.3734], ["H", "2i", 0.4567, 0.6629, 0.8079], ["H", "2i", 0.4668, 0.084, 0.3338], ["O", "2i", 0.1643, 0.0952, 0.9435], ["O", "2i", 0.2145, 0.5694, 0.415], ["O", "2i", 0.2797, 0.076, 0.733], ["O", "2i", 0.2865, 0.8521, 0.055], ["O", "2i", 0.3173, 0.6297, 0.1721], ["O", "2i", 0.4249, 0.7494, 0.5285], ["N", "2i", 0.3749, 0.9826, 0.32]], "relaxed_in": "r²SCAN+rVV10", "starting_structure": "a measured one from the Crystallography Open Database"}, "values": {"electron_mass_mₑ": 32, "electron_masses_by_direction_mₑ": {"at 18° from c": 23, "at 22° from the normal to the ac plane": 30, "at 14° from a": "over 50"}, "electron_density_of_states_mass_mₑ": 14, "effective_density_of_conduction_states_at_300_K_per_cm3": 1.3e+21, "conduction_bottom_at": "near k = (−0.17, 0.41, 0.03)", "distance_to_the_next_conduction_band_eV": 0.08, "hole_mass_mₑ": 6.7, "hole_masses_by_direction_mₑ": {"at 16° from [011]": 3.3, "at 9° from [01−1]": 7.5, "normal to the bc plane": "over 50"}, "hole_density_of_states_mass_mₑ": 14, "effective_density_of_valence_states_at_300_K_per_cm3": 1.3e+21, "valence_top_at": "Γ", "distance_to_the_next_valence_band_eV": 0.0}, "ground_state": {"method": "r²SCAN+rVV10", "program": "dft", "energy_above_hull_meV_per_atom": 96, "magnetic_order": "none"}, "notes_on_the_results": {"notes": ["The conduction band comes within 0.02 eV of its bottom at Γ too.", "Electrons, whose edge lies at a point near k = (−0.17, 0.41, 0.03): 23.3 mₑ at 18° from c, 29.9 at 22° from the normal to the ac plane and 60 at 14° from a, with a harmonic mean of 32.3. Their band comes within 0.02 eV of that edge at Γ, where the gap counts as direct. Their density-of-states mass, with all bands and valleys, is 14.2 mₑ. At the edge's own wavevector, the next band lies 0.13 eV higher. Among the states within 0.1 eV of the edge, that vertical distance falls to about 0.08 eV.", "Holes, whose edge lies at Γ: 3.29 mₑ at 16° from [011], 7.54 at 9° from [01−1] and 82 normal to the bc plane, with a harmonic mean of 6.68. Their density-of-states mass, with all bands and valleys, is 13.9 mₑ. At the edge's own wavevector, the next band lies 0.09 eV lower. Among the states within 0.1 eV of the edge, that vertical distance falls to zero."], "on_the_method": {"known_error": "We have no test on crystals of molecules or on bands as narrow as its electrons' and holes', whose masses depend strongly on the functional, and whose real carriers often hop as small polarons."}}, "run_times": {"this_property": ["r²SCAN+rVV10 single point with band energies, 6 runs (74 atoms, 20 k-points): from 5 s (bands at 1 k-point) to 87 s (bands at 320 k-points) on 16 vCPUs, summing to 5.1 min.", "BoltzTraP2, band interpolation and Boltzmann transport (74 atoms, 10 bands, 576 irreducible k-points): 6 s on 4 vCPUs (AMD EPYC).", "Together these used 82 vCPU-minutes."]}}